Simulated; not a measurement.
{"formula": "ScNiRh4In2", "space_group": "P4/mmm", "property": "orbital make-up of the electronic states", "method": {"name": "r²SCAN, with Löwdin's projections of the states", "program": "our DFT code", "known_error": "In our tests on 61 crystals, our DFT code and VASP agreed within 0.05 eV on a centre and 1 point on a share nine times in ten, but another choice of orbitals often changes a share by 10 to 60% of itself, and typically moves a centre by 0.1 eV, or by 0.3 for an early metal's d and 0.7 for a metal's p."}, "notes": ["Our DFT code projects the states on free atoms' orbitals, made orthogonal by Löwdin's method, and our own script averages over energy, so counts and shares are approximate.", "A shell's centre is the mean energy of the middle 80% of its filled states, over all its element's atoms, and its marks are the means around their 10% and 90% points. Its count includes its share of the bonds, so a formally empty shell has one too.", "Energies are from the Fermi level, and states are counted down to −12 eV, or −17 for Sc 3d, In 5s and In 5p. A shell may have gaps between its marks, so its centre is a mean and needn't be a level. Weight in a distant band can pull a mark far out, and the centre too.", "Densities of states are of both spins, and are converged to about 5%, except beside narrow peaks and in dips. Those at the Fermi level are averaged over about 0.1 eV, so beside a steep edge they take in its tail.", "The rest of the states lies in shells that aren't named, such as most elements' outer s, or in no orbital, as between the atoms. Most metals' empty p shells aren't projected on, so their neighbours' counts and shares take in part of that weight.", "The d shell of Sc is wide enough to take in part of the neighbours' states, so its weight in the filled states and at the Fermi level can be too high.", "These states are calculated without spin–orbit coupling, which would split In 5p.", "The remaining notes are on the crystal's structure and ground state.", "r²SCAN can give a metal moments that are too large, or that the real one lacks, and can choose the wrong order."], "values": {"filled_shells": {"Sc 3d": {"electrons_per_atom": 1.8, "centre_eV": -2.66, "lower_mark_eV": -5.4, "upper_mark_eV": -0.8}, "Ni 3d": {"electrons_per_atom": 8.6, "centre_eV": -2.22, "lower_mark_eV": -3.9, "upper_mark_eV": -0.8}, "Rh 4d": {"electrons_per_atom": 8.4, "centre_eV": -2.46, "lower_mark_eV": -4.2, "upper_mark_eV": -1.0}, "In 5s": {"electrons_per_atom": 1.1, "centre_eV": -6.49, "lower_mark_eV": -8.0, "upper_mark_eV": -1.9}, "In 5p": {"electrons_per_atom": 2.2, "centre_eV": -3.49, "lower_mark_eV": -5.5, "upper_mark_eV": -1.0}}, "states_at_the_fermi_level_per_eV_per_atom": 0.27, "mean_states_per_eV_per_atom_in_ranges_from_the_fermi_level": {"−1.5 to 0 eV": 0.99, "−0.3 to 0 eV": 0.27, "0 to 0.3 eV": 0.67, "0 to 1.5 eV": 0.51}, "shares_at_the_fermi_level_percent": {"Rh 4d": 46, "Ni 3d": 38, "In 5p": 7, "Sc 3d": 5, "In 5s": 1, "the rest": 4}, "states_at_the_fermi_level_per_eV_per_atom_of_its_element": {"Sc 3d": 0.11, "Ni 3d": 0.81, "Rh 4d": 0.25, "In 5s": 0.007, "In 5p": 0.071}}, "structure": {"cell": {"a": 4.423, "c": 6.299}, "sites": [["Sc", "1a", 0, 0, 0], ["Ni", "1d", 0.5, 0.5, 0.5], ["Rh", "4i", 0, 0.5, 0.2617], ["In", "1b", 0, 0, 0.5], ["In", "1c", 0.5, 0.5, 0]], "relaxed_in": "r²SCAN", "starting_structure": "a calculated one from the Open Quantum Materials Database"}, "ground_state": {"method": "r²SCAN", "program": "our DFT code", "energy_above_hull_meV_per_atom": 37, "magnetic_order": "antiferromagnetic"}, "notes_on_the_results": {"notes": ["Within 1.5 eV of the Fermi level the density of states, per eV and atom and averaged over about 0.1 eV, is highest (1.79) at −1.30 eV. Within 1.5 eV of the Fermi level it is lowest (0.23) at −0.05 eV."]}, "run_times": {"this_property": ["Our DFT code, r²SCAN single point with density of states (16 atoms, 192 k-points, 1,350-point k-mesh for the density of states, spin-polarised): 57 s on 16 vCPUs (AMD EPYC)."]}}